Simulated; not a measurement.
{"formula": "LaMg3As3", "space_group": "P6_3/mmc", "property": "Bader charges", "method": {"name": "r²SCAN+rVV10, with Bader's analysis of the density", "program": "our DFT code", "known_error": "In our tests on over 100 crystals, our DFT code's and VASP's mean charges of an element differed by 0.01 e in the median, and by about 0.3 e at most, in perchlorates, where our DFT code's match a calculation with all the electrons."}, "notes": ["Sites are numbered by element in the order of the structure's list, and are given only where an element's atoms differ by 0.05 e or more.", "A Bader charge is not an oxidation state: in a salt it's usually smaller, and in an alloy it also counts how the atoms share the space.", "Our own script averages the atoms' charges, and gives any maximum of the density on a bond between two like atoms of a non-metal or metalloid to those atoms."], "caution": "The crystal's structure or ground state is in some doubt; see the notes after the results.", "values": {"mean_charges_e": {"La": 1.68, "Mg": 1.6, "As": -2.16}, "charges_of_unlike_sites_e": {"As1": -2.37, "As2": -2.05}, "mean_basin_volumes_Å3": {"La": 22.6, "Mg": 7.2, "As": 44.2}}, "structure": {"cell": {"a": 4.36, "c": 21.48}, "sites": [["La", "2a", 0, 0, 0], ["Mg", "2c", "1/3", "2/3", 0.25], ["Mg", "4f", "1/3", "2/3", 0.6314], ["As", "2d", "1/3", "2/3", 0.75], ["As", "4f", "1/3", "2/3", 0.083]], "relaxed_in": "r²SCAN+rVV10", "starting_structure": "a calculated one, made by putting other elements into a structure from the Materials Project or the Crystallography Open Database and relaxing it with the learned potential PET-OMat"}, "ground_state": {"method": "r²SCAN+rVV10", "program": "our DFT code", "energy_above_hull_meV_per_atom": 19, "magnetic_order": "none"}, "notes_on_the_results": {"notes": ["The remaining notes are on the crystal's structure and ground state.", "At its size, the gap in r²SCAN+rVV10 is typically 20 to 40% too narrow, by our tests, and can be under half the real one."]}, "run_times": {"this_property": ["Our DFT code, r²SCAN+rVV10 single point with Bader charges (14 atoms, 162 k-points): 32 s on 4 vCPUs (AMD EPYC)."]}}